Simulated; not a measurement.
{"subject": "InSb with Ge on 3.12% of the Sb sites (4.5×10²⁰ cm⁻³)", "series": ["Dopants on 3.12% of the Sb sites of InSb (4.5×10²⁰ cm⁻³)", "Ge on Sb in InSb"], "host": {"name": "InSb", "space_group": "F-43m", "conventional_vectors_ang": {"a": [6.521, 0.0, 0.0], "b": [0.0, 6.521, 0.0], "c": [0.0, 0.0, 6.521]}, "about": "Its lattice was relaxed beforehand in our DFT code, with r²SCAN+rVV10.", "conduction_edge_at": "Γ", "valence_edge_at": "Γ"}, "cell": {"about": "One neutral dopant in a periodic cell with the undoped lattice, so the dopants form an ordered array, all of them substitutional, with no pairs, clusters or compensating defects. It doesn't show whether so much can be dissolved, or how much of it would be active in a real sample. In particular, one neutral dopant can't form a negative DX centre by taking another's electron.", "formula": "In32Sb31Ge", "nearest_dopants_apart_ang": 13.0, "vectors_ang": [[13.041, 0.0, 0.0], [0.0, 13.041, 0.0], [0.0, 0.0, 13.041]]}, "structure": {"method": "r²SCAN in VASP 6.6.1 (our patched build), on a k-mesh of 3×3×3, through Γ, with our own optimiser. PBEsol first relaxed 6 starts with no symmetry in a cell of 64 atoms: the dopant on its site, with its neighbours moved out or in, with a bond broken in either of two ways, and shaken. r²SCAN then relaxed the lowest few there, each with the symmetry that it nearly had, and the best once more with no symmetry and a bond stretched. A form with less symmetry is taken only if it's lower by about 0.03 eV. In r²SCAN, a dopant whose valence differs from the replaced atom's began with a moment, and unless one is given lost it, or was lower without it. A hybrid's own relaxation, which wasn't run, might trap a carrier that this leaves free.", "site": "Sb site, beside 4 In", "point_group": "-43m", "keeps_the_site's_symmetry": true, "dopant's_move_ang": 0.0, "bonds_ang": ["In 2.631", "In 2.631", "In 2.631", "In 2.631"], "the_replaced_atom's_bonds_ang": ["In 2.824", "In 2.824", "In 2.824", "In 2.824"], "atoms_near_the_dopant_ang": ["Ge 0.000 0.000 0.000", "In 1.519 -1.519 1.519", "In 1.519 1.519 -1.519", "In -1.519 -1.519 -1.519", "In -1.519 1.519 1.519"]}, "lattice_strain": {"method": "r²SCAN in VASP 6.6.1 (our patched build): the doped cell's stress, less the undoped cell's and corrected for the plane waves' cutoff and the forces left on its atoms, over the host's stiffness. This is the strain that would free the cell, to first order, averaged over the dopant's orientations. It includes the free carriers' own effect. The bands below are at the undoped lattice, and the gap's further change is the undoped host's under this strain, in r²SCAN.", "known_error": "Against measured lattices, for 17 dopants in Si, Ge, diamond, GaAs, GaSb and two oxides, the median error in the strain over the dopants' density was 0.25 Å³, or 9%, with every sign right, which passed our check. In those oxides, Nb's in SrTiO₃ was 1% too large, and Sn's in In₂O₃ 37% too small. It has no layered host.", "mean_linear_strain_percent": -0.219, "linear_strain_over_the_dopants'_density_ang3": -4.86, "gap's_further_change_eV": 0.04}, "bands": {"method": "Each method is a self-consistent run in VASP 6.6.1 (our patched build) on the structure above, with a Gaussian smearing of 0.08 eV and no spin–orbit coupling. Our own script unfolds its orbitals by projecting them on the host's Bloch states. A doped cell's band edge is where most of the weight of the host's edge state has gone, so the dopant's own states may lie in the gap beyond it. Where the dopant splits degenerate states, an edge or valley is the mean of those that fold onto one k-point of the cell. Changes are from the same cell with no dopant, and an edge's own shift is against the mean potential at the cores of the host's atoms beyond the dopant's neighbours. A share on an atom is that of the weight within all the atoms' spheres. Carriers count as free where over half of their orbital (or 35%, if that gives a whole number of them) lies on the host's few states nearest the edge, or nearly all on its nearest dozen, and the edge itself holds some. Two filled orbitals that share one such state evenly count as one. The plane waves reach 430 eV, with the PAW files Ge_d_GW, In_d_GW and Sb_GW. The undoped host's Fermi surface for that many carriers comes from fine k-meshes of its primitive cell, in the same method, at 0 K, and gives the rigid bands' values. The unfolded band's shift and slope at 4 pairs of k-points then give the values with the dopant, and those with the same carriers in a uniform background in its place. Those points lie away from the array's Bragg planes, on HSE06's surface for the nearest of 0.5, 1, 2 or 3 carriers in the cell. An ordered array also slows an orbital just by mixing in the host's states that it folds nearby, as a random alloy wouldn't. So the slope is divided by that which the same mixture of up to 14 of the nearest would have in the rigid bands. The Fermi level and the edges keep the array's repulsion between those states, except among nearly level ones, whose mean is taken. The optical mass is ne²/ε₀ωp², with ωp unscreened, so a measured plasma edge lies lower by about √ε∞. It has no enhancement by phonons. None of these functionals has the carriers' dynamical screening, which narrows a real doped crystal's gap, and only the hybrid has part of their exchange. The absorption edge is the lowest vertical transition that the carriers don't block, whether or not it's allowed, with no excitons or band tails. The band that holds no carriers is taken to shift as its edge does. The array folds host states near the valence edge onto each other, and the dopant's self-consistent potential mixes them. The scattering potential is the root-mean-square matrix element between those that first become nearly level, about 0.25 eV from the edge and 0.48 Å⁻¹ apart, times the cell's volume. Where a second band is nearly level at the same wavevector, the mean includes the element with it too, which may be zero by symmetry. In the Born approximation the rate of scattering between them goes as its square. It isn't a mobility, and says nothing of scattering between other states. It's left out where the dopant mixes them strongly with further levels.", "known_error": "The masses missed our check against measured plasma energies: for 10 pairs of host and dopant, HSE06's median error was 32%, and the meta-GGAs' 19 to 34%. In HSE06, Mo in In₂O₃ got no mass, and counts as a miss. P in Ge was within 1%, Sn in In₂O₃ about 10% too light, C in GaAs 45% too heavy, and Nb in SrTiO₃ 65% too light. Two labs' masses for Al in ZnO themselves differ by a factor of 1.8. The rise of the absorption edge, or of the Fermi level over the valence edge, missed our check: for 10 donors in oxides and GaN, HSE06's was always above the measured one, by a median of 0.24 eV, or 82%, and the meta-GGAs' by 0.23 to 0.29 eV. It had the right order in 39 of the 41 pairs of one lab's samples that differ by over 0.05 eV. The gap's narrowing by carriers missed our check: for Si in β-Ga₂O₃ and Zn in GaAs, HSE06 gave only about 12% of that inferred from measurements, and the meta-GGAs about 5%. In our tests on F in ZnO and Al in Si, a cutoff of 620 eV with finer grids moved the meta-GGAs' change of gap, Fermi level and mass by at most 1%. For Al in 54 atoms of Si, a finer k-mesh moved HSE06's by 3%, 1% and under 1%. The array's shape matters. For 147 dopants in two shapes of cell, scaled to one concentration, r²SCAN's change of gap differed by a median of 0.012 eV (28% of it), and for one in ten by over 0.04 eV, or more than its own size. Between two shapes of cell, for 120 donors and acceptors in r²SCAN, the dopant's effect on the Fermi level differed by a median of 0.006 eV (2% of its depth), and for one in ten by over 0.04 eV (9%). Its effect on the mass differed by under 4% of the mass for nine in ten. ", "r²SCAN, a meta-GGA": {"k_mesh": "6×6×6, shifted off Γ", "spin": "It was run without spin.", "outcome": "Each dopant gives 1 free hole to the host's valence band, or 4.5×10²⁰ cm⁻³.", "gap_change_eV": -0.032, "conduction_edge": {"shift_eV": 0.022, "weight_kept_percent": 100, "on_the_dopant_percent": 1.6}, "valence_edge": {"shift_eV": 0.053, "weight_kept_percent": 99, "on_the_dopant_percent": 2.5}, "free_holes": {"with_the_dopant": {"fermi_level_below_the_valence_edge_eV": 0.197, "fermi_level_below_the_conduction_edge_eV": 0.277, "absorption_edge's_rise_eV": 0.35, "optical_mass_in_electron_masses": 0.368, "unscreened_plasma_energy_eV": 1.3}, "undoped_in_a_uniform_background": {"gap_change_eV": 0.004, "fermi_level_below_the_valence_edge_eV": 0.199, "absorption_edge's_rise_eV": 0.388, "optical_mass_in_electron_masses": 0.369, "unscreened_plasma_energy_eV": 1.3}, "undoped_with_rigid_bands": {"fermi_level_below_the_valence_edge_eV": 0.2, "absorption_edge's_rise_eV": 0.385, "optical_mass_in_electron_masses": 0.367, "unscreened_plasma_energy_eV": 1.3, "states_at_the_fermi_level_per_eV_cm3": 3.6e+21}, "rigid_bands'_change_with_spin_orbit_coupling": {"fermi_level's_depth_eV": 0.161, "optical_mass_percent": 26}}, "band_at_the_fermi_surface": {"slope_over_the_undoped_band's": 1.0, "at_each_pair_of_k_points": [1.0, 1.0, 1.0, 1.0], "with_only_the_seven_nearest_put_down_to_the_array": 0.99, "with_the_array's_own_slowing": 0.99, "weight_kept_percent": 98, "on_the_dopant_percent": 2.8, "mostly_in_its_shell": "p", "on_the_replaced_atom_when_undoped_percent": 2.5}, "scattering_potential_for_holes_eV_ang3": 39.0}, "TASK, a meta-GGA made for band gaps": {"k_mesh": "6×6×6, shifted off Γ", "spin": "It was run without spin.", "outcome": "Each dopant gives 1 free hole to the host's valence band, or 4.5×10²⁰ cm⁻³.", "gap_change_eV": -0.032, "conduction_edge": {"shift_eV": 0.026, "weight_kept_percent": 100, "on_the_dopant_percent": 1.9}, "valence_edge": {"shift_eV": 0.058, "weight_kept_percent": 99, "on_the_dopant_percent": 2.6}, "free_holes": {"with_the_dopant": {"fermi_level_below_the_valence_edge_eV": 0.207, "absorption_edge's_rise_eV": 0.358, "optical_mass_in_electron_masses": 0.356, "unscreened_plasma_energy_eV": 1.32}, "undoped_in_a_uniform_background": {"gap_change_eV": 0.004, "fermi_level_below_the_valence_edge_eV": 0.21, "absorption_edge's_rise_eV": 0.396, "optical_mass_in_electron_masses": 0.357, "unscreened_plasma_energy_eV": 1.32}, "undoped_with_rigid_bands": {"fermi_level_below_the_valence_edge_eV": 0.21, "absorption_edge's_rise_eV": 0.393, "optical_mass_in_electron_masses": 0.355, "unscreened_plasma_energy_eV": 1.32, "states_at_the_fermi_level_per_eV_cm3": 3.4e+21}}, "band_at_the_fermi_surface": {"slope_over_the_undoped_band's": 1.0, "at_each_pair_of_k_points": [1.0, 1.0, 1.0, 1.0], "with_only_the_seven_nearest_put_down_to_the_array": 0.99, "with_the_array's_own_slowing": 0.99, "weight_kept_percent": 98, "on_the_dopant_percent": 2.9, "mostly_in_its_shell": "p", "on_the_replaced_atom_when_undoped_percent": 2.5}, "scattering_potential_for_holes_eV_ang3": 43.0}, "LAK, a meta-GGA made for gaps and bonding": {"k_mesh": "6×6×6, shifted off Γ", "spin": "It was run without spin.", "outcome": "Each dopant gives 1 free hole to the host's valence band, or 4.5×10²⁰ cm⁻³.", "gap_change_eV": -0.035, "conduction_edge": {"shift_eV": 0.022, "weight_kept_percent": 100, "on_the_dopant_percent": 1.6}, "valence_edge": {"shift_eV": 0.057, "weight_kept_percent": 99, "on_the_dopant_percent": 2.5}, "free_holes": {"with_the_dopant": {"fermi_level_below_the_valence_edge_eV": 0.195, "absorption_edge's_rise_eV": 0.335, "optical_mass_in_electron_masses": 0.373, "unscreened_plasma_energy_eV": 1.29}, "undoped_in_a_uniform_background": {"gap_change_eV": -0.002, "fermi_level_below_the_valence_edge_eV": 0.198, "absorption_edge's_rise_eV": 0.371, "optical_mass_in_electron_masses": 0.373, "unscreened_plasma_energy_eV": 1.29}, "undoped_with_rigid_bands": {"fermi_level_below_the_valence_edge_eV": 0.198, "absorption_edge's_rise_eV": 0.373, "optical_mass_in_electron_masses": 0.372, "unscreened_plasma_energy_eV": 1.29, "states_at_the_fermi_level_per_eV_cm3": 3.6e+21}}, "band_at_the_fermi_surface": {"slope_over_the_undoped_band's": 1.0, "at_each_pair_of_k_points": [1.0, 1.0, 1.0, 1.0], "with_only_the_seven_nearest_put_down_to_the_array": 0.99, "with_the_array's_own_slowing": 0.99, "weight_kept_percent": 98, "on_the_dopant_percent": 2.8, "mostly_in_its_shell": "p", "on_the_replaced_atom_when_undoped_percent": 2.4}, "scattering_potential_for_holes_eV_ang3": 41.0}, "no_result": {"HSE06": "It wasn't run in this cell."}}, "run_times": ["PBEsol relaxation of a doped cell in VASP, 6 runs (64 atoms): 171 to 342 s each on 16 vCPUs (AMD EPYC, Intel Xeon).", "r²SCAN relaxation of a doped cell in VASP, 2 runs (64 atoms): 1,166 to 5,966 s each on 32 vCPUs (AMD EPYC).", "r²SCAN bands of the doped cell in VASP (64 atoms): 1,966 s on 32 vCPUs (AMD EPYC).", "r²SCAN stress of the doped cell in VASP (64 atoms): 1,925 s on 32 vCPUs (Intel Xeon).", "r²SCAN stress of the undoped cell in VASP (64 atoms): 1,408 s on 32 vCPUs (AMD EPYC).", "r²SCAN bands of the undoped cell in VASP (64 atoms): 1,857 s on 32 vCPUs (Intel Xeon).", "r²SCAN bands of the undoped cell with carriers in a uniform background in VASP (64 atoms): 1,806 s on 32 vCPUs (AMD EPYC).", "TASK bands of the doped cell in VASP (64 atoms): 2,596 s on 32 vCPUs (AMD EPYC).", "TASK bands of the undoped cell in VASP (64 atoms): 1,251 s on 32 vCPUs (AMD EPYC).", "TASK bands of the undoped cell with carriers in a uniform background in VASP (64 atoms): 2,494 s on 32 vCPUs (AMD EPYC).", "LAK bands of the doped cell in VASP (64 atoms): 2,490 s on 32 vCPUs (AMD EPYC).", "LAK bands of the undoped cell in VASP (64 atoms): 1,772 s on 32 vCPUs (AMD EPYC).", "LAK bands of the undoped cell with carriers in a uniform background in VASP (64 atoms): 1,733 s on 32 vCPUs (AMD EPYC)."]}